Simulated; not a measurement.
{"formula": "K2Zn(NH2)4", "space_group": "P-1", "property": "surface energy and band edges", "of": {"face": "(1 1 0)", "termination": "2 H, with H at 0.25 Å beneath it as cut"}, "method": {"name": "r²SCAN on a slab, with HSE06 for the band edges that are marked so", "program": "dft", "known_error": "In our tests on ten faces, ionisation energies were on average 0.4 eV off in HSE06 and 0.8 in r²SCAN, and up to 1.1 and 1.7 too low (MgO), and seven faces' affinities 0.3 and 0.4 eV off on average, and up to 0.9 and 1.2; the surface energy is untested."}, "notes": ["The cut breaks 6.9 K–N (2.85 to 2.99 Å) bonds per nm², for the two new faces together.", "The slab is bare and stoichiometric. A learned potential (PET-OMat) chose its cut and starting positions, from which r²SCAN relaxed it, with its middle held. A reconstruction may have been missed.", "The remaining notes are on the crystal's structure and ground state.", "The gap in r²SCAN is typically 20 to 30% too narrow, by our tests."], "caution": "Some of these results are doubtful; see the notes after them.", "structure": {"cell": {"a": 6.688, "b": 7.427, "c": 7.888, "alpha": 72.67, "beta": 84.77, "gamma": 63.98}, "sites": [["K", "2i", 0.2036, 0.0639, 0.3203], ["K", "2i", 0.2499, 0.0026, 0.8654], ["Zn", "2i", 0.2845, 0.6003, 0.2306], ["N", "2i", 0.0744, 0.7262, 0.415], ["N", "2i", 0.0986, 0.694, 0.0024], ["N", "2i", 0.4601, 0.2812, 0.3323], ["N", "2i", 0.5039, 0.7343, 0.1812], ["H", "2i", 0.0311, 0.344, 0.5549], ["H", "2i", -0.0027, 0.6196, 0.0349], ["H", "2i", 0.1784, 0.6537, 0.5262], ["H", "2i", 0.2086, 0.6141, 0.9226], ["H", "2i", 0.3886, 0.3484, 0.7098], ["H", "2i", 0.3843, 0.7308, 0.6517], ["H", "2i", 0.4115, 0.2531, 0.4604], ["H", "2i", 0.3995, 0.317, 0.9179]], "relaxed_in": "r²SCAN", "starting_structure": "a calculated one from the Materials Project", "slab": {"atoms": 90, "thickness_A": 17.4, "surface_cell": {"a": 7.5, "b": 7.89, "gamma": 77.7}}}, "values": {"surface_energy_J_per_m2": 0.13, "ionisation_energy_eV": 3.69, "electron_affinity_eV": 1.15, "ionisation_energy_hse06_eV": 4.36, "electron_affinity_hse06_eV": 0.83, "gap_at_face_eV": 2.54, "tensile_surface_stress_averaged_over_directions_N_per_m": 0.3, "outer_atoms_move_out_from_slab_middle_A": {"H": 0.04}}, "ground_state": {"method": "r²SCAN", "program": "dft", "energy_above_hull_meV_per_atom": 0, "magnetic_order": "none"}, "notes_on_the_results": {"notes": ["Relaxing moves H atoms by up to 1.1 Å, so the values are of a face that has rearranged, and may no longer end as it was cut.", "The face is weakly bound and r²SCAN lacks long-range dispersion forces, so its surface energy may be too low."]}, "run_times": {"this_property": ["The learned potential PET-OMat, first guess at the structure, which DFT may not use (30 atoms): 17 s on 4 vCPUs (AMD EPYC).", "The learned potential PET-OMat, screening and relaxations of candidate slabs, 3 runs (at most 128 atoms): from 3.7 min (1 face) to 22 min (15 faces) on 16 vCPUs (AMD EPYC), summing to 31 min.", "r²SCAN relaxation in a fixed cell, 6 runs (9 k-points, cell with vacuum): from 15 s (90 atoms, 4 steps) to 67 s (60 atoms, 6 steps) on 16 vCPUs, summing to 3.4 min.", "r²SCAN single point, 12 runs: from 3 s (30 atoms, 36 k-points) to 11 s (90 atoms, 9 k-points, cell with vacuum) on 16 vCPUs (AMD EPYC), summing to 83 s.", "r²SCAN single point with band energies, 4 runs: from 3 s (30 atoms, 36 k-points, bands at 1 k-point) to 22 s (90 atoms, 9 k-points, bands at 20 k-points, cell with vacuum) on 16 vCPUs (AMD EPYC), summing to 64 s.", "r²SCAN single point with band energies (30 atoms, 3×3×3 k-mesh, bands at 1 k-point): 14 s on 4 vCPUs (Intel Xeon).", "HSE06 single point, 4 runs: from 10 s (30 atoms, 36 k-points) to 20 s (60 atoms, 4 k-points, cell with vacuum) on 16 vCPUs (AMD EPYC), summing to 66 s.", "Together these used 10 vCPU-hours.", "These runs were for 3 cuts of its faces together."]}}